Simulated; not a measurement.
{"formula": "Cs2Cu2MgBr6", "space_group": "C2/m", "property": "spin–orbit splittings at the band edges", "method": {"name": "r²SCAN with spin–orbit coupling", "program": "dft", "known_error": "In our tests on 11 semiconductors with no atom heavier than tellurium, r²SCAN's split-off energies were typically 5% under the measured ones (in Carrier and Wei, arXiv:cond-mat/0403409), while its gaps are usually too narrow, and its spin splittings have had only one test against measurement (Sakano et al., arXiv:1205.3005)."}, "notes": ["The bands, and so the gap, were made self-consistent with spin–orbit coupling, with no atom moved.", "The crystal has an inversion, which with time reversal keeps every level twofold, so no band's spins are split.", "The remaining notes are on the crystal's structure and ground state.", "r²SCAN binds monovalent Cu in halides too weakly against divalent Cu and the metal, by 0.3 to 0.5 eV for each Cu atom in our tests against measurement. So it makes the real CuCl, CuBr and CuI unstable, and halides with less Cu too stable.", "r²SCAN+rVV10 puts Cu's and Ag's filled d levels too high, so such a compound's gap is typically 1 to 2 eV too narrow, and can close."], "caution": "The crystal's structure or ground state is in some doubt; see the notes after the results.", "structure": {"cell": {"a": 13.339, "b": 7.693, "c": 7.796, "beta": 124.33}, "sites": [["Cs", "4i", 0.2449, 0, 0.7353], ["Cu", "4i", 0.432, 0, 0.2942], ["Mg", "2a", 0, 0, 0], ["Br", "4i", 0.2422, 0, 0.2505], ["Br", "8j", 0.0081, 0.2367, 0.2574]], "relaxed_in": "r²SCAN+rVV10", "starting_structure": "a calculated one from the Alexandria database"}, "values": {"r²SCAN_gap_without_the_coupling_eV": 1.65, "r²SCAN_gap_with_the_coupling_eV": 1.64, "valence_top_at": "Γ", "conduction_bottom_at": "Γ", "valence_spin_splitting_meV": 0, "valence_spin_splitting_coefficient_α_eV_Å": 0, "conduction_spin_splitting_meV": 0, "conduction_spin_splitting_coefficient_α_eV_Å": 0}, "ground_state": {"method": "r²SCAN+rVV10", "program": "dft", "energy_above_hull_meV_per_atom": 48, "magnetic_order": "none"}, "notes_on_the_results": {"notes": ["Without the coupling, neither edge is a threefold level that lies clear of the other bands, so no split-off energy is given.", "The remaining notes are on the crystal's structure and ground state.", "The crystal's relaxation moved far from the starting structure.", "The crystal's structure is within 0.1 Å of space group R-3m."]}, "run_times": {"this_property": ["r²SCAN single point, 2 runs (11 atoms): 10 s (3×3×3 k-mesh) and 33 s (5×5×5 k-mesh) on 4 vCPUs (Intel Xeon).", "r²SCAN single point with band energies (11 atoms, 3×3×3 k-mesh, bands at 80 k-points): 4 s on 16 vCPUs (AMD EPYC).", "r²SCAN single point with band energies (11 atoms, 3×3×3 k-mesh, bands at 21 k-points): 16 s on 4 vCPUs (Intel Xeon).", "r²SCAN+SOC single point with band energies (11 atoms, 3×3×3 k-mesh, with a search for the band edges over many further k-points): 15 s on 16 vCPUs (Intel Xeon).", "Together these used 9.0 vCPU-minutes."]}}